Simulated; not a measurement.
{"formula": "Ta10Nb", "space_group": "C2/m", "property": "electric field gradients and quadrupole couplings", "method": {"name": "r²SCAN", "program": "dft", "known_error": "In our tests on 74 crystals, 83 quadrupole couplings of various elements lay typically 10% from the measured ones, and within 25% four times in five, though small ones can be far off."}, "notes": ["The gradients are for atoms at rest. Vzz is the tensor's principal value of largest size. A coupling is the size of eQVzz/h, for the isotope's tabulated quadrupole moment Q (Stone, IAEA, INDC(NDS)-0833, 2021). A site's number counts its element's sites in the structure's order.", "Spin–orbit coupling is left out, which can move the gradients at and beside Ta. In our tests it moved some heavy elements' by next to nothing, and Bi's in Bi₂Se₃ by over half."], "caution": "Some of these results are doubtful; see the notes after them.", "structure": {"cell": {"a": 16.858, "b": 3.302, "c": 7.391, "beta": 105.22}, "sites": [["Ta", "4i", 0.0911, 0, 0.4581], ["Ta", "4i", 0.1824, 0, 0.9083], ["Ta", "4i", 0.2719, 0, 0.3632], ["Ta", "4i", 0.3643, 0, 0.8185], ["Ta", "4i", 0.455, 0, 0.2708], ["Nb", "2a", 0, 0, 0]], "relaxed_in": "r²SCAN", "starting_structure": "a guess, made by putting other elements into another crystal's structure, and relaxing or resizing it with learned potentials"}, "values": {"sites": {"Ta1": {"Vzz_1e21_V_per_m2": null}, "Ta2": {"Vzz_1e21_V_per_m2": 0.88, "asymmetry": 0.08, "isotope": "181Ta", "quadrupole_coupling_size_MHz": 67.4, "highest_NQR_line_MHz": 14.4}, "Ta3": {"Vzz_1e21_V_per_m2": -1.2, "asymmetry": 0.19, "isotope": "181Ta", "quadrupole_coupling_size_MHz": 91.8, "highest_NQR_line_MHz": 19.6}, "Ta4": {"Vzz_1e21_V_per_m2": -2.5, "asymmetry": 0.64, "isotope": "181Ta", "quadrupole_coupling_size_MHz": 192, "highest_NQR_line_MHz": 39.3}, "Ta5": {"Vzz_1e21_V_per_m2": 2.41, "asymmetry": 0.95, "isotope": "181Ta", "quadrupole_coupling_size_MHz": 185, "highest_NQR_line_MHz": 35.7}, "Nb": {"Vzz_1e21_V_per_m2": 0.85, "asymmetry": 0.24, "Vzz_axis": "along b", "isotope": "93Nb", "quadrupole_coupling_size_MHz": 6.57, "highest_NQR_line_MHz": 1.09}}}, "ground_state": {"method": "r²SCAN", "program": "dft", "energy_above_hull_meV_per_atom": 9, "magnetic_order": "none"}, "notes_on_the_results": {"notes": ["In 10²¹ V/m², Vzz comes out as +0.55 (asymmetry 0.36) at Ta1. That isn't given as a value, since it changes much with the k-points.", "At Nb, a coarser mesh of k-points changes the gradient by 11%.", "By Löwdin's projections, Nb's d orbitals hold 4.46 electrons, and dxy + dx²−y² − (dxz + dyz)/2 − dz² is −0.02, with z along the axis of Vzz. These counts move charge from anions to cations, so they compare only between sites with like neighbours, and to about 0.03 electron. A positive imbalance makes Vzz more positive, but uneven p orbitals, which aren't counted, often outweigh it.", "At Ta2, Ta3, Ta4 and Ta5, a coarser mesh of k-points may change the gradient by up to a quarter, or by 0.04 × 10²¹ V/m² where it is small.", "Where the asymmetry is near 1, Vzz's sign and axis say little."]}, "run_times": {"this_property": ["r²SCAN single point with electric field gradients, 2 runs (11 atoms): 11 s (450 k-points) and 18 s (1,125 k-points) on 16 vCPUs (AMD EPYC).", "r²SCAN single point (11 atoms, 450 k-points): 9 s on 16 vCPUs (AMD EPYC).", "Together these used 10 vCPU-minutes."]}}